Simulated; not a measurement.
{"formula": "Hf6CuIn2", "space_group": "P-62m", "property": "orbital make-up of the electronic states", "method": {"name": "r²SCAN, with Löwdin's projections of the states", "program": "our DFT code", "known_error": "In our tests on 61 crystals, our DFT code and VASP agreed within 0.05 eV on a centre and 1 point on a share nine times in ten, but another choice of orbitals often changes a share by 10 to 60% of itself, and typically moves a centre by 0.1 eV, or by 0.3 for an early metal's d and 0.7 for a metal's p."}, "notes": ["Our DFT code projects the states on free atoms' orbitals, made orthogonal by Löwdin's method, and our own script averages over energy, so counts and shares are approximate.", "A shell's centre is the mean energy of the middle 80% of its filled states, over all its element's atoms, and its marks are the means around their 10% and 90% points. Its count includes its share of the bonds, so a formally empty shell has one too.", "Energies are from the Fermi level, and states are counted down to −12 eV, or −17 for Hf 5d, In 5s and In 5p. A shell may have gaps between its marks, so its centre is a mean and needn't be a level. Weight in a distant band can pull a mark far out, and the centre too.", "Densities of states are of both spins, and are converged to about 5%, except beside narrow peaks and in dips. Those at the Fermi level are averaged over about 0.1 eV, so beside a steep edge they take in its tail.", "The rest of the states lies in shells that aren't named, such as most elements' outer s, or in no orbital, as between the atoms. Most metals' empty p shells aren't projected on, so their neighbours' counts and shares take in part of that weight.", "These states are calculated without spin–orbit coupling, which would split Hf 5d and In 5p."], "values": {"filled_shells": {"Hf 5d": {"electrons_per_atom": 3.0, "centre_eV": -1.55, "lower_mark_eV": -4.5, "upper_mark_eV": -0.3}, "Cu 3d": {"electrons_per_atom": 9.5, "centre_eV": -4.1, "lower_mark_eV": -4.4, "upper_mark_eV": -3.4}, "In 5s": {"electrons_per_atom": 1.1, "centre_eV": -6.09, "lower_mark_eV": -7.9, "upper_mark_eV": -2.6}, "In 5p": {"electrons_per_atom": 2.5, "centre_eV": -2.43, "lower_mark_eV": -5.5, "upper_mark_eV": -0.7}}, "states_at_the_fermi_level_per_eV_per_atom": 0.71, "mean_states_per_eV_per_atom_in_ranges_from_the_fermi_level": {"−1.5 to 0 eV": 1.05, "−0.3 to 0 eV": 1.0, "0 to 0.3 eV": 0.71, "0 to 1.5 eV": 0.74}, "shares_at_the_fermi_level_percent": {"Hf 5d": 83, "In 5p": 6, "Cu 3d": 2, "the rest": 9}, "states_at_the_fermi_level_per_eV_per_atom_of_its_element": {"Hf 5d": 0.88, "Cu 3d": 0.14, "In 5s": 0.015, "In 5p": 0.18}}, "structure": {"cell": {"a": 7.976, "c": 3.424}, "sites": [["Hf", "3f", 0.3898, 0, 0], ["Hf", "3g", 0.7486, 0, 0.5], ["Cu", "1a", 0, 0, 0], ["In", "2d", "1/3", "2/3", 0.5]], "relaxed_in": "r²SCAN", "starting_structure": "a calculated one from the Alexandria database"}, "ground_state": {"method": "r²SCAN", "program": "our DFT code", "energy_above_hull_meV_per_atom": 27, "magnetic_order": "none"}, "notes_on_the_results": {"notes": ["Within 1.5 eV of the Fermi level the density of states, per eV and atom and averaged over about 0.1 eV, is highest (1.40) at −0.35 eV. It stays above half of that from −1.58 to +0.42 eV, which reaches beyond those 1.5 eV. Within 1.5 eV of the Fermi level it is lowest (0.61) at +0.95 eV."]}, "run_times": {"this_property": ["Our DFT code, r²SCAN single point with density of states (9 atoms, 250 k-points, 1,900-point k-mesh for the density of states): 41 s on 16 vCPUs (Intel Xeon)."]}}